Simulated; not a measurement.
{"formula": "Y", "space_group": "P6_3/mmc", "property": "the elastic constants, and the bulk, shear and Young's moduli", "method": {"name": "small strains, starting from the crystal as relaxed in SCAN", "program": "VASP 6.6.1", "run_in": "SCAN", "as_run": ["VASP strained the relaxed crystal, in SCAN."], "in_general": "The cell is strained slightly along each independent direction, its atoms are relaxed, and the elastic constants are read from the stresses, in the ground state's own method and magnetic order. The moduli are Hill's means for a dense polycrystal at 0 K. They say how a perfect crystal gives at first, and nothing of when it yields or breaks. Our DFT code, VASP or ABINIT gives the forces and stresses, and our own scripts fit the constants to them. Outside our DFT code they also relax the atoms, and they correct VASP's stress for its cutoff."}, "notes": ["VASP strained the relaxed crystal, in SCAN."], "values": {"bulk_modulus_in_GPa": 40, "shear_modulus_in_GPa": 27, "Young's_modulus_in_GPa": 67}, "structure": {"cell": {"a": 3.639, "c": 5.865}, "sites": [["Y", "2c", "1/3", "2/3", 0.25]], "relaxed_in": "SCAN", "starting_structure": "a measured one from the Crystallography Open Database"}, "notes_on_the_results": {"notes": ["Elastic constants in GPa (atoms relaxed under strains of about 2%, x along a and y in the plane of a and b): C₁₁ = 81.5, C₁₂ = 29.1, C₁₃ = 16.3, C₃₃ = 79.2, C₄₄ = 25.7.", "A polycrystal, by Hill's mean: bulk modulus 40.5 GPa, shear modulus 27.4 GPa, Young's modulus 67.0 GPa, Poisson's ratio 0.22."]}, "run_times": {"this_calculation": ["The learned potential PET-OMat, finite-difference Hessian to precondition DFT's relaxation, 5 runs (2 atoms): 1 to 7 s each on 4 vCPUs (AMD EPYC), summing to 17 s.", "VASP, SCAN relaxation in a fixed cell for the elastic constants, 3 runs (2 atoms, 6,776 k-points, spin-polarised, 1 step): 4.3 to 6.6 min each on 16 vCPUs (AMD EPYC), summing to 17 min.", "VASP, SCAN relaxation in a fixed cell for the elastic constants, 2 runs (2 atoms, 6,776 k-points, spin-polarised, 3 steps): 30 to 37 min each on 32 vCPUs (AMD EPYC).", "Together these used 40 vCPU-hours."]}}